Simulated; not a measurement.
{"property": "migration barrier, by several methods", "host": "CdTe", "host_structure": "zinc-blende", "defect": "interstitial Pd", "charge": 0, "unpaired_electrons": 0, "definition": "The highest point of the lowest path that was found on which the guest can travel without end in at least one direction, counted from the defect's lowest form (a form is a relaxed local minimum), at a fixed charge and spin. As for diffusion in equilibrium, the path needn't pass through that form, though a guest that starts there has to get out of it first. The guest may take a host atom's site while that atom stays beside it (within 3.3 Å for the lowest form, unless the path has a lower one, and about 4.7 Å on the way, or 0.3 Å more in the larger cell). It leaves out the energy to form the defect, and any trapping at others. That path is r²SCAN's, for travel in all three dimensions. A rough first look in r²SCAN tried the charges +2, +1 and 0, and set aside +2, for which it had no lowest form that held its carriers. This one was taken as the lowest of the rest over part of the gap. It needn't be the stable one at a given Fermi level.", "in_every_method": "The structures are r²SCAN's, in fixed supercells on the host's r²SCAN lattice, and the other methods' values are at those. A method shares the doubts of those that it builds on. There is no zero-point, thermal or spin–orbit term, and the two functionals have no added dispersion term. The values are for supercells with no spin polarisation, and a state with opposite moments on two parts of the defect can be lower.", "check_against_measurements": "Only the two functionals were set against measurements of anything like this defect. The search can miss a lower form or path, which no later method would mend, and a measured barrier can include trapping or be along a harder direction.", "methods": [{"method": "r²SCAN", "program": "dft", "how": "Plane-wave PAW DFT, on the host's r²SCAN lattice, with the supercell fixed and all atoms free. Forms were relaxed from many starts and joined by climbing-image elastic bands, in r²SCAN at 420 eV, in 64 sites with 2×2×2 k-points. The search then went on from its low forms and hops in 128 sites with one mean-value k-point. In all it took 49 relaxations and 16 bands in r²SCAN. r²SCAN's barrier is from single points on the deciding structures, at 520 eV with 2×2×2 k-points. Those runs were made earlier, and aren't among the times below.", "known_error": "It missed 10 loosely measured barriers of interstitials, most in nitrides, by 0.43 eV on average (at worst 1.15 too low).", "barrier_eV": 0.31}, {"method": "HSE06", "program": "dft", "how": "r²SCAN's value, plus the change from r²SCAN to HSE06 in self-consistent single points, in 64 sites at 520 eV with 2×2×2 k-points.", "known_error": "With its own structures it did about as well as r²SCAN on those.", "barrier_eV": 0.34}, {"method": "RPA+ on r²SCAN's orbitals", "program": "dft", "how": "r²SCAN's value, plus the change from r²SCAN to exact exchange with random-phase correlation and a local short-range correction, evaluated once on r²SCAN's orbitals. That is for the whole cell of 64 sites at 500 eV, without the cores' correlation, at the one k-point (½, ½, 0).", "known_error": "It wasn't checked on this sort of defect, and was no nearer than r²SCAN to other guests' measured barriers. Another k-point moved its change by up to 0.24 eV in a test with a small gap, and by 0.03 or less in four others.", "barrier_eV": 0.34, "each_run_with_its_scf": ["156.4 minutes on 32 vCPUs, with 42 GiB", "93.7 minutes on 32 vCPUs, with 43 GiB"]}, {"method": "RPA+ on HSE06's orbitals", "program": "dft", "how": "HSE06's value, plus the change from HSE06 to exact exchange with random-phase correlation and a local short-range correction, evaluated once on HSE06's orbitals. That is for the whole cell of 64 sites at 500 eV, without the cores' correlation, at the one k-point (½, ½, 0).", "known_error": "It wasn't checked on this sort of defect, and was no nearer than r²SCAN to other guests' measured barriers. Other k-points moved its change by up to 0.05 eV in five hops in Si and Ge.", "barrier_eV": 0.35, "each_run_with_its_scf": ["91.0 minutes on 60 vCPUs, with 52 GiB", "77.9 minutes on 60 vCPUs, with 52 GiB"]}, {"method": "CCSD(T) embedded in RPA+", "program": "dft", "how": "The value in RPA+ on HSE06's orbitals, plus the change when coupled cluster with singles, doubles and perturbative triples replaces it for a region around the defect, in the same cell and at the same k-point. It keeps about 8 to 11 virtual natural orbitals for each occupied one, with an MP2 correction for more. The rest of the crystal stays in RPA+.", "known_error": "It wasn't checked on this sort of defect, and was no nearer than r²SCAN to other guests' measured barriers. A larger region or more virtual orbitals moved it by up to 0.03 eV in five simple closed-shell hops.", "why_null": "It wasn't run, since a region of whole shells, with all the nearest neighbours of the atoms that change, would have over about 48 occupied orbitals, the limit that was set for these machines' memory.", "barrier_eV": null}], "structures": {"about": "r²SCAN's places in the smaller cell, in Å, of the atoms near the change, at the minimum and then at the saddle, where like atoms are paired by nearness. The saddle needn't lie beside the minimum, so the arrows needn't show a single hop, and an atom's periodic image may be nearer to the guest than the place that is shown.", "unit_cell_ang": [[6.557, 0.0, 0.0], [0.0, 6.557, 0.0], [0.0, 0.0, 6.557]], "supercell_ang": [[0.0, 0.0, 13.115], [13.115, 0.0, 0.0], [0.0, 13.115, 0.0]], "atoms": ["Pd 0.00 0.00 0.00 → 0.59 1.30 -0.53", "Cd -0.69 2.60 0.69 → -0.96 2.85 0.96", "Te 0.96 0.94 2.42 → 0.88 1.00 2.31", "Te -2.42 0.94 -0.96 → -2.30 1.01 -0.88", "Te 0.95 -2.42 -0.95 → 0.96 -2.41 -0.96", "Cd 2.60 -0.69 0.68 → 2.51 -0.62 0.60", "Cd -0.69 -0.69 -2.60 → -0.59 -0.61 -2.50", "Te 0.95 4.24 -0.95 → 0.88 4.19 -0.88", "Cd 2.57 2.56 -2.57 → 2.50 2.48 -2.50"]}, "run_times": ["r²SCAN single point, in the DFT code, 2 runs (65 atoms): 65 to 71 s each on 16 vCPUs (AMD EPYC).", "HSE06 single point, in the DFT code, 2 runs (65 atoms): 473 to 515 s each on 16 vCPUs (AMD EPYC).", "RPA+ single point on r²SCAN's orbitals, in the DFT code, 2 runs (65 atoms): 5,623 to 9,386 s each on 32 vCPUs (Intel Xeon).", "RPA+ single point on HSE06's orbitals, in the DFT code, 2 runs (65 atoms): 4,676 to 5,461 s each on 60 vCPUs (Intel Xeon)."]}